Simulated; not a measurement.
{"formula": "C12H8CoN4", "space_group": "C2/c", "property": "magnetic ground state among collinear orders", "method": {"name": "r²SCAN+rVV10", "program": "dft", "known_error": "On insulators without a U in our tests, it told rightly whether a magnet has a net moment or is an antiferromagnet in 124 of 135, missed measured ordered moments by 0.4 μB on average, and gave an order to 9 of 22 that really have none. Its competing phases and elements may have used one too. Put on one zero, their energies agreed within 0.13 meV per atom in nine of ten, but about one magnetic run in fifty ended in another state."}, "notes": ["The moments are spins alone, and a site's is that within a sphere whose radius is about 0.4 of its atom's shortest bond.", "Without a U, the gap in r²SCAN+rVV10 of a compound with moments on an open d shell can be several times too narrow."], "caution": "Some of these results are doubtful; see the notes after them.", "structure": {"cell": {"a": 24.737, "b": 5.818, "c": 7.145, "beta": 93.62}, "sites": [["Co", "4e", 0, 0.0514, 0.25], ["C", "8f", 0.0942, 0.3078, 0.3955], ["C", "8f", 0.107, 0.1382, 0.6689], ["C", "8f", 0.135, 0.2527, 0.5331], ["C", "8f", 0.1936, 0.2588, 0.5208], ["C", "8f", 0.2197, 0.4346, 0.4283], ["C", "8f", 0.225, 0.074, 0.5921], ["N", "8f", 0.0464, 0.2215, 0.4416], ["N", "8f", 0.0544, 0.1176, 0.6134], ["H", "8f", 0.0977, 0.3894, 0.2608], ["H", "8f", 0.1224, 0.0718, 0.8028], ["H", "8f", 0.1966, 0.4187, 0.8745], ["H", "8f", 0.2058, 0.0679, 0.1606]], "relaxed_in": "r²SCAN+rVV10", "starting_structure": "a measured one, of the deuterated compound, from the Crystallography Open Database"}, "values": {"magnetic_order": "antiferromagnetic", "kind_of_order_is_decided_in_this_method": true, "net_moment_μB_per_formula_unit": 0.0, "site_moments_μB": {"Co": [2.38, -2.38]}, "list_of_orders": [{"order": "spins opposed in all of the Co–Co pairs at 3.62 Å, none at 5.82 Å and all at 12.71 Å", "energy_meV_per_magnetic_atom": -5.6}, {"order": "the ground state's order (spins opposed in all of the Co–Co pairs at 3.62 Å, none at 5.82 Å and none at 12.71 Å)", "energy_meV_per_magnetic_atom": -5.6}, {"order": "spins opposed in all of the Co–Co pairs at 3.62 Å, all at 5.82 Å and half at 12.71 Å", "energy_meV_per_magnetic_atom": -5.5}, {"order": "spins opposed in half of the Co–Co pairs at 3.62 Å, none at 5.82 Å and all at 12.71 Å", "energy_meV_per_magnetic_atom": -3.0}, {"order": "parallel spins", "energy_meV_per_magnetic_atom": 0}]}, "ground_state": {"method": "r²SCAN+rVV10", "program": "dft", "energy_above_hull_meV_per_atom": 239}, "notes_on_the_results": {"notes": ["By their coarse meshes of k-points, the list's energies can be several meV off.", "Its volume ends 12% smaller and its cell's b ends 13% shorter than in the measured structure from which it began, which is beyond the usual error.", "Spins are opposed in all of the Co–Co pairs at 3.62 Å. The spins form alternating (001) layers, 3.6 Å apart.", "This is the lowest state found from 15 collinear starts. The list's distances and energies, per Co, are from rougher runs with fewer k-points, on the structure relaxed from parallel spins. With the full k-points, and relaxed only where that promised a gain, this state lies 5.6 meV per Co below parallel spins. Relaxing this order promised next to no gain, so its structure is the one to which the parallel start relaxed. The list leaves out further states, from −3.0 up."]}}